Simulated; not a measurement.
{"formula": "CsPbMgCl6", "space_group": "P312", "property": "magnetic ground state among collinear orders", "method": {"name": "r²SCAN+rVV10", "program": "dft", "known_error": "On insulators without a U in our tests, it told rightly whether a magnet has a net moment or is an antiferromagnet in 124 of 135, missed measured ordered moments by 0.4 μB on average, and gave an order to 9 of 22 that really have none. Its competing phases and elements may have used any of our builds. Put on one zero, their energies agreed within 0.13 meV per atom in nine of ten, but about one magnetic run in fifty ended in another state."}, "notes": ["The moments are spins alone, and a site's is that within a sphere whose radius is about 0.4 of its atom's shortest bond.", "The values with spin–orbit coupling rest on a further run, with no atom moved and the spins started along c. All the others leave it out."], "caution": "Some of these results are doubtful; see the notes after them.", "values": {"magnetic_order": "antiferromagnetic", "kind_of_order_is_decided_in_this_method": false, "net_moment_μB_per_formula_unit": 0.0, "site_moments_μB": {"Pb": [0.19, -0.19], "Cl": [0.11, -0.11]}, "with_spin_orbit": {"sizes_of_spin_moments_μB": {"Pb": 0.19}}, "without_it_on_the_same_k_points": {"sizes_of_spin_moments_μB": {"Pb": 0.19}}, "list_of_orders": [{"order": "the ground state's order (spins opposed in none of the Pb–Pb pairs at 6.75 Å and all at 7.68 Å)", "energy_meV_per_magnetic_atom": -0.1}, {"order": "spins opposed in 2/3 of the Pb–Pb pairs at 6.75 Å and all at 7.68 Å", "energy_meV_per_magnetic_atom": -0.1}, {"order": "spins opposed in 2/3 of the Pb–Pb pairs at 6.75 Å and none at 7.68 Å", "energy_meV_per_magnetic_atom": 0.0}, {"order": "parallel spins", "energy_meV_per_magnetic_atom": 0}]}, "structure": {"cell": {"a": 6.752, "c": 7.677}, "sites": [["Cs", "1a", 0, 0, 0], ["Pb", "1d", "1/3", "2/3", 0.5], ["Mg", "1f", "2/3", "1/3", 0.5], ["Cl", "6l", 0.382, 0.0226, 0.3054]], "relaxed_in": "r²SCAN+rVV10", "starting_structure": "a calculated one from the Alexandria database"}, "ground_state": {"method": "r²SCAN+rVV10", "program": "dft", "energy_above_hull_meV_per_atom": 106}, "notes_on_the_results": {"notes": ["By their coarse meshes of k-points, the list's energies can be several meV off.", "The magnetic order is undecided, since the lowest states are too close to rank with confidence. One of them has a net moment of 1.0 μB per formula unit, and the values are for another. Spins are parallel out to 4.76 Å, and opposed in half of the Cl–Cl pairs at 5.01 Å and in all at 5.21 Å. The spins form (001) layers 1.5 to 4.7 Å apart, three up and three down. With its spins parallel, the net moment is 1.00 μB per formula unit, which counts the spin outside the spheres too.", "This is the lowest state found from five collinear starts. The list's distances and energies, per Pb or Cl atom, are from rougher runs with fewer k-points, on the structure relaxed from parallel spins. With the full k-points, and relaxed only where that promised a gain, this state lies 0.1 meV per Pb or Cl atom below parallel spins. Relaxing this order promised next to no gain, so its structure is the one to which the parallel start relaxed. The gap depends on the order: in r²SCAN+rVV10 and on the same k-points, another state, with a net moment of 1.0 μB per formula unit, has a gap that is 0.10 eV narrower. The list leaves out the state without moments, which lies at +10.6.", "In r²SCAN+rVV10, a gap as narrow as this crystal's is often half the real one, or less.", "By the formula's charges, its Pb has a partly filled s shell, so in the real crystal those ions may split into two valences, and have no moments. In our tests the lowest forms of BaBiO₃, SrBiO₃ and BiO₂ had two Bi sites and no moments."]}}